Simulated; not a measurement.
{"formula": "Sr2CuReN4", "space_group": "P2_1/m", "property": "relaxed structure and formation energy", "method": {"name": "r²SCAN", "program": "dft", "known_error": "On compounds other than oxides and halides in our tests, it missed measured formation enthalpies by 0.06 eV per atom and volumes by 1.6% on average. Its competing phases and elements may have used any of our builds. Put on one zero, their energies agreed within 0.13 meV per atom in nine of ten, but about one magnetic run in fifty ended in another state."}, "notes": ["A learned potential took the relaxation's first steps, and DFT finished it. No distortion of lower symmetry was looked for, except any that an order of spins or orbitals brings, so the crystal may be unstable against one.", "The values with spin–orbit coupling rest on a further run, with no atom moved. All the others leave it out.", "The hull is built from a list of measured and predicted phases of these elements, in the same method. Most of those were relaxed by a learned potential and then loosely by DFT, which in a few left the potential's cell as it was.", "In our tests the cohesive energies of 22 transition metals missed by 0.4 eV per atom on average, and a compound carries its elements' errors in proportion.", "A label such as Sr1 counts that element's sites, in the structure's order.", "The formation energy is relative to fcc Sr (ferromagnetic in r²SCAN, unlike the real metal; the moments lower that metal by about 8 meV per Sr atom), fcc Cu, hcp Re and N₂ molecules.", "Our list of phases has no other structure of this formula, so none was compared."], "structure": {"cell": {"a": 6.254, "b": 5.833, "c": 7.124, "beta": 109.11}, "sites": [["Sr", "2e", 0.1844, 0.25, 0.4177], ["Sr", "2e", 0.2683, 0.25, 0.9412], ["Cu", "2e", 0.6625, 0.25, 0.3762], ["Re", "2e", 0.7179, 0.25, 0.7964], ["N", "2e", 0.8964, 0.25, 0.0513], ["N", "2e", 0.9001, 0.25, 0.6319], ["N", "4f", 0.4674, 0.5031, 0.2497]], "relaxed_in": "r²SCAN", "before_relaxation": {"source": "a guess, made by putting other elements into another crystal's structure, and relaxing or resizing it with learned potentials", "space_group": "P2_1/m", "cell": {"a": 6.272, "b": 5.822, "c": 7.19, "beta": 110.16}, "sites": [["Sr", "2e", 0.1776, 0.25, 0.4176], ["Sr", "2e", 0.2654, 0.25, 0.9417], ["Cu", "2e", 0.6592, 0.25, 0.3797], ["Re", "2e", 0.7138, 0.25, 0.7946], ["N", "2e", 0.8969, 0.25, 0.0492], ["N", "2e", 0.8987, 0.25, 0.6344], ["N", "4f", 0.4719, 0.5036, 0.2522]]}}, "values": {"formation_energy_eV_per_atom": -0.777, "energy_above_hull_meV_per_atom": 0, "cohesive_energy_eV_per_atom": 5.05, "band_gap_eV": 0.97, "gap_is_direct": false, "least_direct_gap_eV": 1.13, "density_g_per_cm3": 6.51, "volume_Å3_per_atom": 15.35, "magnetic_order": "none", "formation_energy_with_spin_orbit_eV_per_atom": -0.768, "band_gap_with_spin_orbit_eV": 0.97, "least_direct_gap_with_spin_orbit_eV": 1.12, "dimensions_of_bonding": 3, "is_polar": false, "nearest_neighbours_Å": {"Re–N": 1.79, "Cu–N": 1.94, "Sr–N": 2.6}, "neighbours": {"Sr1": "8 N at 2.64 to 3.01 Å", "Sr2": "8 N at 2.60 to 3.10 Å", "Cu": "3 N at 1.94 Å and 1 Re at 2.90 Å [CuN₃, with angles of 99 and 128°]", "Re": "4 N (1 at 1.79, 2 at 1.81 and 1 at 1.88 Å) and 1 Cu at 2.90 Å [ReN₄ tetrahedron, angles 105 to 112°]", "N1": "1 Re at 1.79 Å and 4 Sr (1 at 2.64, 1 at 2.69 and 2 at 3.10 Å)", "N2 and N3": "1 Re at 1.81 to 1.88 Å, 1 Cu at 1.94 Å (Re–N–Cu 99 to 163°) and 4 Sr at 2.60 to 3.01 Å"}, "shortest_distances_of_other_pairs_Å": {"Sr–Cu": 3.1, "Sr–Re": 3.25, "Sr–Sr": 3.59}, "lowest_mixture_of_other_formulas": [{"formula": "Sr5Re2N7", "space_group": "P-1", "share_of_atoms": 0.656, "formation_energy_eV_per_atom": -0.956, "structure_is_by_analogy": true}, {"formula": "Cu", "share_of_atoms": 0.125}, {"formula": "N2", "space_group": "Pa-3", "share_of_atoms": 0.109, "formation_energy_eV_per_atom": -0.016, "structure_is_from": "the Materials Project"}, {"formula": "SrRe2N4", "space_group": "Cmm2", "share_of_atoms": 0.109, "formation_energy_eV_per_atom": -0.675, "structure_is_from": "our own calculations"}], "energy_above_that_mixture_meV_per_atom": -74}, "notes_on_the_results": {"notes": ["Through its 8 N, Sr1 shares faces with 2 Sr, edges with 6 Sr, 3 Cu and 3 Re, and corners with 6 Sr, 1 Cu and 2 Re. Through its 8 N, Sr2 shares faces with 2 Sr, edges with 6 Sr, 1 Cu and 4 Re, and corners with 6 Sr and 3 Cu. Through its 3 N, Cu shares edges with 4 Sr, and corners with 4 Sr and 3 Re. Through its 4 N, Re shares edges with 7 Sr, and corners with 2 Sr and 3 Cu.", "The relaxed crystal is itself among the listed phases, one built by analogy with a form of LiSr₂ReN₄.", "No moments survive from a start with parallel spins.", "The band gap is indirect, from the zone-boundary point k = (0.5, 0, 0) to Γ. The least direct gap lies at a point near k = (0.22, 0, 0.04). Here k is in the reciprocal axes of the conventional cell.", "At its size, the gap in r²SCAN is typically 20 to 40% too narrow, by our tests, and can be under half the real one."]}, "run_times": {"relaxation_and_ground_state": ["The learned potential PET-MAD, first guess at the structure, which DFT may not use (16 atoms): 10 s on 4 vCPUs (Intel Xeon).", "r²SCAN single point, 2 runs (16 atoms): 10 s (36 k-points, spin-polarised) and 11 s (60 k-points) on 4 vCPUs (AMD EPYC).", "r²SCAN single point (16 atoms, 160 k-points): 6 s on 16 vCPUs (AMD EPYC).", "r²SCAN relaxation (16 atoms, 36 k-points, 6 steps): 8 s on 16 vCPUs (Intel Xeon).", "r²SCAN single point with band energies, 2 runs (16 atoms, 96 k-points): 6 s (bands at 32 k-points) and 14 s (bands at 172 k-points) on 16 vCPUs (AMD EPYC).", "r²SCAN+SOC single point with band energies (16 atoms, 60 k-points, bands at 15 k-points): 14 s on 16 vCPUs (AMD EPYC).", "Together these used 15 vCPU-minutes."]}}